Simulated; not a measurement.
{"formula": "FeZnAl2", "space_group": "P4/mmm", "property": "optical response and colour of a metal", "method": {"name": "r²SCAN", "program": "dft", "known_error": "In our tests on 21 metals, its reflectance near 633 nm missed the measured one by 4 percentage points in the median, but by 19 to 28 in copper, TiN and AuAl₂, and in an earlier test by 38 in VN."}, "notes": ["The spectrum is that of independent particles, without local fields or spin–orbit coupling. The free electrons' damping isn't calculated, but taken as 0.1 eV. The transitions between bands are smeared by 0.1 eV, and their lifetimes, which would smooth peaks and dips, are left out.", "A reflectance is a flat surface's at normal incidence, and the colour is that of its mirror reflection in daylight. They and ε are means over polarisations. The film is free-standing and has that mean ε, and the sunlight is AM1.5G. The sphere is far smaller than the wavelength, and a value for a range is a mean over photon energy.", "These are the figures of the magnetic order that is given, and can change much with that order. The plasma energy and colour can be far off if the moments are false.", "The lowest plasmon is taken as the first energy at which ε₁ rises through zero with an ε₂ under 2, or under 5 if that zero is sharp. The strongest peak of energy loss can lie far higher. Over 8 eV ε₁ often grazes zero, so the plasmon can be many eV wide, and another zero could have counted. Its energy hasn't been tested against measurement.", "The remaining notes are on the crystal's structure and ground state.", "r²SCAN puts the magnetic metals Cr, Fe and Co too low in energy beside many of their compounds, so one that has been made can seem unstable, most of all where that element is among its competing phases.", "r²SCAN can give a metal moments that are too large, or that the real one lacks, and can choose the wrong order."], "values": {"unscreened_plasma_energy_of_free_electrons_eV": 4.42, "least_unscreened_plasma_energy_over_polarisations_eV": 4.08, "polarisation_of_plasmon_and_onset": "across c", "lowest_plasmon_eV": 17.93, "interband_onset_eV": null, "reflectance_percent": {"450 nm": 57, "550 nm": 55, "633 nm": 58, "650 nm": 58}, "permittivity_at_633_nm": {"ε1": 0.22, "ε2": 26}, "interband_ε2": {"0.5 eV": 62, "0.75 eV": 38, "1 eV": 36, "1.25 eV": 36, "1.5 eV": 29, "2 eV": 25, "3 eV": 19, "5 eV": 14}, "colour_CIELAB": {"L*": 79, "a*": 2, "b*": -1, "C*": 2}, "sunlight_absorbed_by_an_opaque_piece_percent": 40, "daylight_through_a_10_nm_film_percent": 19, "width_of_hyperbolic_range_eV": 0.0, "absorption_of_a_small_sphere_in_water_um2_per_um3": {"400 to 700 nm": 12, "700 to 1350 nm": 4.3}, "mean_interband_ε2_from_800_to_2500_nm": 38}, "structure": {"cell": {"a": 2.999, "c": 5.867}, "sites": [["Fe", "1a", 0, 0, 0], ["Zn", "1b", 0, 0, 0.5], ["Al", "2h", 0.5, 0.5, 0.2256]], "relaxed_in": "r²SCAN", "starting_structure": "a calculated one from the Alexandria database"}, "ground_state": {"method": "r²SCAN", "program": "dft", "energy_above_hull_meV_per_atom": 72, "magnetic_order": "antiferromagnetic"}, "notes_on_the_results": {"notes": ["The free electrons' plasma energy is 4.42 eV (4.6 across c and 4.1 along c). The plasmon is given for light polarised across c, where the crystal conducts best. That polarisation's ε₁ first rises through zero at 1.65 eV, but with an ε₂ of 25 that is too damped to count as a plasmon. The lowest zero that is sharp, or has little loss, is the plasmon at 17.93 eV.", "For light polarised across c, the ε₂ of the transitions between bands is already over 1 at 0.3 eV, the lowest energy that is looked at, so no onset is given. A clear window, in which it stays under 1 just above the plasmon, is looked for only where the plasmon lies under 5 eV.", "At 633 nm, by axis, ε is −1.3 + 26i across c and 3.2 + 27i along c.", "The absorption of a small sphere of it in water has no strong, clear peak between 0.5 and 5 eV, but rises to 38 μm² per μm³ by 5 eV. The sphere's plasmon needs ε₁ near −3.5 and a small ε₂.", "From 0.55 eV to 1.65 eV, ε₁ is negative for one polarisation and positive for another, and that is the widest of several such stretches. But to count as hyperbolic it has to be larger in size than ε₂ in both, and no such range is 0.05 eV wide. Within that stretch it comes nearest at 0.77 eV, where ε is −27 + 46i across c and 18 + 31i along c."]}, "run_times": {"this_property": ["r²SCAN single point with independent-particle optics (8 atoms, 810 k-points, 405-point k-mesh for the optics, 80 bands, k·p interpolation between the k-points, spin-polarised): 76 s on 4 vCPUs (AMD EPYC)."]}}